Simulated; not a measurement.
{"formula": "RhAs4", "space_group": "P2_1/c", "property": "orbital make-up of the electronic states", "method": {"name": "r²SCAN, with Löwdin's projections of the states", "program": "our DFT code", "known_error": "In our tests on 61 crystals, our DFT code and VASP agreed within 0.05 eV on a centre and 1 point on a share nine times in ten, but another choice of orbitals often changes a share by 10 to 60% of itself, and typically moves a centre by 0.1 eV, or by 0.3 for an early metal's d and 0.7 for a metal's p."}, "notes": ["Our DFT code projects the states on free atoms' orbitals, made orthogonal by Löwdin's method, and our own script averages over energy, so counts and shares are approximate.", "A shell's centre is the mean energy of the middle 80% of its filled states, over all its element's atoms, and its marks are the means around their 10% and 90% points. Its count includes its share of the bonds, so a formally empty shell has one too.", "Energies are from the Fermi level, and states are counted down to −12 eV, or −17 for As 4s and As 4p. A shell may have gaps between its marks, so its centre is a mean and needn't be a level. Weight in a distant band can pull a mark far out, and the centre too.", "Densities of states are of both spins, and are converged to about 5%, except beside narrow peaks and in dips. Those at the Fermi level are averaged over about 0.1 eV, so beside a steep edge they take in its tail.", "The rest of the states lies in shells that aren't named, such as most elements' outer s, or in no orbital, as between the atoms. Most metals' empty p shells aren't projected on, so their neighbours' counts and shares take in part of that weight."], "structure": {"cell": {"a": 5.185, "b": 5.152, "c": 7.28, "beta": 101.13}, "sites": [["Rh", "2a", 0, 0, 0], ["As", "4e", 0.2093, 0.1843, 0.7474], ["As", "4e", 0.3666, 0.6681, 0.073]], "relaxed_in": "r²SCAN", "starting_structure": "a calculated one from the Alexandria database"}, "values": {"filled_shells": {"Rh 4d": {"electrons_per_atom": 8.2, "centre_eV": -3.1, "lower_mark_eV": -5.2, "upper_mark_eV": -1.5}, "As 4s": {"electrons_per_atom": 1.7, "centre_eV": -11.48, "lower_mark_eV": -14.5, "upper_mark_eV": -5.8}, "As 4p": {"electrons_per_atom": 3.3, "centre_eV": -4.19, "lower_mark_eV": -9.2, "upper_mark_eV": -1.5}}, "states_at_the_fermi_level_per_eV_per_atom": 0.19, "mean_states_per_eV_per_atom_in_ranges_from_the_fermi_level": {"−1.5 to 0 eV": 0.27, "−0.3 to 0 eV": 0.2, "0 to 0.3 eV": 0.21, "0 to 1.5 eV": 0.35}, "shares_at_the_fermi_level_percent": {"As 4p": 50, "Rh 4d": 31, "As 4s": 15, "the rest": 4}, "states_at_the_fermi_level_per_eV_per_atom_of_its_element": {"Rh 4d": 0.29, "As 4s": 0.037, "As 4p": 0.12}}, "ground_state": {"method": "r²SCAN", "program": "our DFT code", "energy_above_hull_meV_per_atom": 108, "magnetic_order": "none"}, "notes_on_the_results": {"notes": ["Within 1.5 eV of the Fermi level the density of states, per eV and atom and averaged over about 0.1 eV, is highest (0.56) at the upper end of that range. Within 1.5 eV of the Fermi level it is lowest (0.13) at −0.85 eV."]}, "run_times": {"this_property": ["Our DFT code, r²SCAN single point with density of states (10 atoms, 245 k-points, 1,521-point k-mesh for the density of states): 47 s on 16 vCPUs (Intel Xeon)."]}}